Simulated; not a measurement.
{"formula": "C31H41ClCuN5O", "space_group": "P1", "property": "Bader charges", "method": {"name": "r²SCAN+rVV10, with Bader's analysis of the density", "program": "our DFT code", "known_error": "In our tests on over 100 crystals, our DFT code's and VASP's mean charges of an element differed by 0.01 e in the median, and by about 0.3 e at most, in perchlorates, where our DFT code's match a calculation with all the electrons."}, "notes": ["Sites are numbered by element in the order of the structure's list, and are given only where an element's atoms differ by 0.05 e or more.", "A Bader charge is not an oxidation state: in a salt it's usually smaller, and in an alloy it also counts how the atoms share the space.", "Our own script averages the atoms' charges, and gives any maximum of the density on a bond between two like atoms of a non-metal or metalloid to those atoms.", "The remaining notes are on the crystal's structure and ground state.", "r²SCAN binds monovalent Cu in halides too weakly against divalent Cu and the metal, by 0.3 to 0.5 eV for each Cu atom in our tests against measurement. So it makes the real CuCl, CuBr and CuI unstable, and halides with less Cu too stable.", "r²SCAN+rVV10 puts Cu's and Ag's filled d levels too high, so such a compound's gap is typically 0.6 to 1.1 eV too narrow, and can close."], "structure": {"cell": {"a": 8.33, "b": 9.485, "c": 9.746, "alpha": 103.15, "beta": 106.69, "gamma": 93.26}, "sites": [["N", "1a", 0, 0, 0], ["N", "1a", 0.0034, 0.1053, 0.7563], ["N", "1a", 0.3199, 0.2148, 0.9517], ["N", "1a", 0.4386, 0.1232, 0.6206], ["N", "1a", 0.9827, 0.6514, 0.5389], ["H", "1a", 0.0086, 0.9562, 0.4489], ["H", "1a", 0.0246, 0.2992, 0.6819], ["H", "1a", 0.0884, 0.8633, 0.1329], ["H", "1a", 0.0813, 0.6881, 0.635], ["H", "1a", 0.1201, 0.5172, 0.1389], ["H", "1a", 0.1279, 0.9075, 0.6113], ["H", "1a", 0.1556, 0.2405, 0.2162], ["H", "1a", 0.1537, 0.1664, 0.6364], ["H", "1a", 0.1793, 0.5455, 0.4162], ["H", "1a", 0.2155, 0.786, 0.3435], ["H", "1a", 0.2603, 0.2886, 0.4097], ["H", "1a", 0.2474, 0.5021, 0.8044], ["H", "1a", 0.3294, 0.3782, 0.2924], ["H", "1a", 0.3548, 0.8161, 0.1511], ["H", "1a", 0.3705, 0.6691, 0.3346], ["H", "1a", 0.389, 0.789, 0.5976], ["H", "1a", 0.3941, 0.9797, 0.292], ["H", "1a", 0.4582, 0.5307, 0.5469], ["H", "1a", 0.4966, 0.6197, 0.0202], ["H", "1a", 0.5086, 0.2121, 0.1418], ["H", "1a", 0.5139, 0.6225, 0.7374], ["H", "1a", 0.5187, 0.433, 0.6836], ["H", "1a", 0.5525, 0.8614, 0.291], ["H", "1a", 0.5755, 0.8241, 0.553], ["H", "1a", 0.5652, 0.9234, 0.0562], ["H", "1a", 0.632, 0.4707, 0.195], ["H", "1a", 0.5955, 0.2812, 0.5277], ["H", "1a", 0.6035, 0.0854, 0.8969], ["H", "1a", 0.6876, 0.1056, 0.3464], ["H", "1a", 0.7488, 0.6762, 0.6477], ["H", "1a", 0.7826, 0.1963, 0.7854], ["H", "1a", 0.8157, 0.8147, 0.184], ["H", "1a", 0.8094, 0.6409, 0.903], ["H", "1a", 0.7957, 0.0335, 0.5586], ["H", "1a", 0.8341, 0.4572, 0.8346], ["H", "1a", 0.8407, 0.9155, 0.6772], ["H", "1a", 0.9242, 0.18, 0.2638], ["H", "1a", 0.9314, 0.4028, 0.1108], ["H", "1a", 0.9777, 0.6007, 0.8301], ["H", "1a", 0.9563, 0.587, 0.2071], ["H", "1a", 0.9761, 0.2663, 0.9281], ["Cu", "1a", 0.1956, 0.0243, 0.9244], ["C", "1a", 0.0008, 0.9065, 0.538], ["C", "1a", 0.0238, 0.4925, 0.1894], ["C", "1a", 0.1023, 0.4489, 0.3342], ["C", "1a", 0.1015, 0.2185, 0.7232], ["C", "1a", 0.2178, 0.3318, 0.3123], ["C", "1a", 0.2483, 0.2949, 0.8575], ["C", "1a", 0.3092, 0.4402, 0.8806], ["C", "1a", 0.3514, 0.7838, 0.3637], ["C", "1a", 0.4168, 0.8654, 0.269], ["C", "1a", 0.4409, -0.001, 0.5817], ["C", "1a", 0.449, 0.506, 1.0017], ["C", "1a", 0.4433, 0.8434, 0.5302], ["C", "1a", 0.4553, 0.2795, 0.0686], ["C", "1a", 0.5241, 0.4237, 0.0978], ["C", "1a", 0.544, 0.5361, 0.6569], ["C", "1a", 0.6881, 0.9463, 0.0433], ["C", "1a", 0.6979, 0.3165, 0.4904], ["C", "1a", 0.7086, 0.0362, 0.9535], ["C", "1a", 0.7281, 0.5667, 0.6633], ["C", "1a", 0.7506, 0.217, 0.389], ["C", "1a", 0.7763, 0.4606, 0.545], ["C", "1a", 0.8263, 0.8847, 0.1122], ["C", "1a", 0.8454, 0.5666, 0.8169], ["C", "1a", 0.8662, 0.0629, 0.9365], ["C", "1a", 0.8834, 0.259, 0.3419], ["C", "1a", 0.8988, 0.9907, 0.6295], ["C", "1a", 0.9074, 0.5023, 0.4926], ["C", "1a", 0.9015, 0.1665, 0.8496], ["C", "1a", 0.9124, 0.7518, 0.4702], ["C", "1a", 0.9637, 0.4025, 0.3924], ["C", "1a", 0.9786, 0.913, 0.086], ["O", "1a", 0.7821, 0.722, 0.3637], ["Cl", "1a", 0.2745, 0.8048, 0.8466]], "relaxed_in": "r²SCAN+rVV10", "starting_structure": "a measured one from the Crystallography Open Database"}, "values": {"mean_charges_e": {"N": -1.28, "H": 0.05, "Cu": 0.71, "C": 0.18, "O": -1.26, "Cl": -0.72}, "charges_of_unlike_sites_e": {"N1": -1.31, "N2": -1.09, "N3": -1.32, "N4": -1.32, "N5": -1.33, "H1": 0.03, "H2": 0.04, "H3": 0.07, "H4": 0.47, "H5": 0.01, "H6": 0.06, "H7": 0.01, "H8": 0.07, "H9": 0.0, "H10": 0.0, "H11": 0.02, "H12": 0.08, "H13": 0.01, "H14": 0.04, "H15": 0.03, "H16": 0.1, "H17": 0.0, "H18": 0.0, "H19": 0.08, "H20": 0.07, "H21": 0.02, "H22": 0.02, "H23": 0.04, "H24": 0.07, "H25": 0.1, "H26": 0.11, "H27": 0.08, "H28": 0.09, "H29": 0.04, "H30": -0.01, "H31": 0.04, "H32": 0.12, "H33": 0.01, "H34": 0.02, "H35": 0.0, "H36": 0.01, "H37": 0.05, "H38": 0.0, "H39": 0.02, "H40": 0.02, "H41": 0.05, "C1": -0.02, "C2": -0.02, "C3": 0.08, "C4": 0.34, "C5": -0.03, "C6": 0.5, "C7": -0.02, "C8": 0.05, "C9": -0.05, "C10": 0.94, "C11": -0.03, "C12": 0.09, "C13": 0.51, "C14": -0.03, "C15": -0.03, "C16": -0.04, "C17": -0.06, "C18": -0.03, "C19": 0.08, "C20": -0.06, "C21": -0.02, "C22": -0.05, "C23": -0.03, "C24": 0.49, "C25": -0.05, "C26": 0.36, "C27": 0.34, "C28": 0.33, "C29": 1.51, "C30": -0.01, "C31": 0.52}, "mean_basin_volumes_Å3": {"N": 14.1, "H": 6.5, "Cu": 15.3, "C": 9.6, "O": 18.2, "Cl": 32.0}}, "ground_state": {"method": "r²SCAN+rVV10", "program": "our DFT code", "energy_above_hull_meV_per_atom": 144, "magnetic_order": "none"}, "run_times": {"this_property": ["Our DFT code, r²SCAN+rVV10 single point with Bader charges (80 atoms, 60 k-points): 71 s on 16 vCPUs (AMD EPYC)."]}}